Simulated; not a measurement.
{"subject": "A step of wet etching: the Ge–Si bond of Ge(OSiH₃)₂(SiH₃)–SiH₃, attacked in water by F⁻, with 3 further water molecules", "context": "The cluster is a free molecule that stands for one site of SiGe under its native oxide, with no lattice to hold it. The etchant is met in ammonium fluoride and buffered HF. Clusters and etchants are crossed systematically, so this needn't be a workable etch, and one step's rate isn't a film's etch rate.", "cluster_smiles": "[SiH3][O][Ge:1]([SiH3])([O][SiH3])[SiH3:2]", "etchant_smiles": "[F-:3]", "numbered_atoms": "1 is the centre, 2 leaves it, and 3 or an atom like it attacks. Protons on N, O, S and halogens are free to move, so the names are of the starting forms.", "total_charge": -1, "method": {"search": "A learned potential (OrbMol-v2), with a correction for the solvent that we fitted to DFT, searched at random for the complexes, intermediates and saddles, with protons passing directly or by way of the other molecules. It kept only paths on which the named etchant breaks the named bond, though a water may bind the centre too, and which leave the cluster's other bonds whole. So an attack by another of the molecules, on another bond or on a capping group may be faster. Most of that search ran on a quicker network that we taught to copy the potential, which then refined the lowest. All structures are closed shells, so no path by way of radicals, or of the solid's own electrons and holes, was searched.", "structures_and_vibrations": "B3LYP-D4 in PySCF, in a C-PCM continuum of water with SMD's radii (but at least 2 Å for metals), then converged the lowest candidates, followed each saddle downhill to both its ends by relaxations in short steps, and gave the vibrations, by differences of its forces. Its basis is def2-SVP on H to F, and def2-TZVP on heavier atoms without the main groups' f functions, with diffuse functions on N, chalcogens and halogens. Every structure, vibration and energy here is from DFT or beyond. ", "energies": "Final energies are single points by PySCF, in the def2-TZVPD basis with density fitting, in SMD's continuum of water at 25 °C, with SMD18's radii for Br and I and at least 2 Å for each metal. Elements past Kr have def2's scalar-relativistic core potentials, and there is no other relativity, no spin–orbit coupling and no counterpoise correction. The second continuum is C-PCM, with 1.2 times the van der Waals radii (1.32 Å for H, and at least 2.4 Å for metals) and no surface tensions. The values in a vacuum are on the same structures. There most ions with two or more negative charges don't bind their last electrons, which only the basis holds in. CCSD(T) is a composite estimate of its basis limit in a vacuum, with ωB97M-V's solvation energy added: Hartree–Fock in quadruple zeta, MP2's correlation extrapolated from triple and quadruple zeta (both by PySCF), and Psi4's DLPNO-CCSD(T) less its local MP2 in triple zeta, with its normal cut-offs, but for a tight one on pairs and looser ones on triples. The bases are jun-cc-pV(n+d)Z for H, B to F and Al to Cl, cc-pwCVnZ for the d block, and aug-cc-pwCVnZ less its highest diffuse shell for the heavier p block, with core potentials from Cu on. The d block's outer cores and the heavier p block's d shells are correlated, and other cores are frozen. On 14 small reactions of ours, the local approximation was 0.014 eV (0.6% of their mean size) from canonical CCSD(T) on average, and at most 0.04 eV (3%), and bound every complex a little too weakly.", "charges_and_bond_orders": "Charges, Wiberg's bond orders (both in intrinsic atomic orbitals) and frontier levels are ωB97M-V's in SMD. Atoms are numbered by their lines in that point's own structure, and angles are in degrees.", "free_energies": "A free energy adds to each method's energy the zero-point and thermal terms of a rigid rotor and harmonic oscillator, with Grimme's free-rotor entropy for soft modes, at 1 mol/L. Each state is the lowest arrangement that was found for it, with no symmetry number or entropy of conformers, so values are for one bond. Changes of conformer and of hydrogen bonds, the moves of protons away from an intermediate's centre or within the reactants' and products' complexes, and a metal's uptake of water are all taken to be fast.", "barriers_and_rates": "The barrier is the largest rise in free energy along the path, from the separate reactants, their complex, or any intermediate that is reached before that rise's top. B3LYP-D4, with estimated thermal terms, judges which minima off the path are so reached. But where such a minimum seemed deep enough to raise the barrier, and its way in lay within about 30 kJ/mol of that top, ωB97M-V at 25 °C settles it for all methods. Every method's barrier is along the path that is lowest by ωB97M-V, which needn't be its own lowest. Rates are Eyring's, with no tunnelling or recrossing. The continuum is that of pure water at 25 °C at every temperature, which is a rough stand-in for a hot or concentrated bath, and its own entropy is counted in the energy. Bringing molecules together costs a gas's entropy here, so a barrier from the separate reactants probably grows too fast with temperature, by roughly 15 kJ/mol in 100 K, and these rates give no reliable activation energy."}, "known_errors": "These calculations missed their check against measurements, in every method. On 31 measured rates of molecules in water, ωB97M-V's barriers are 13 kJ/mol (17%) off on average, which is over a hundredfold in rate. It orders 49 of 53 clearly different pairs of molecules' rates rightly, but its differences are about as far off as the measured ones are large. Against 19 etch rates of Si, Ge and their compounds, each taken as one site's barrier, it's 27 kJ/mol (30%) off, and orders only 16 of 21 clear pairs rightly, so it doesn't predict selectivities. Its 22 activation energies are 30 kJ/mol (51%) too low on average. No molecule tested an oxidation, fluoride's attack on Si, or any bond of Si or Ge but Si–O, and nothing tested HfO₂, ZrO₂, a low-k film or any III–V compound but AlN. For bonds of Ge, ωB97M-V rightly makes SiGe slower than Si in TMAH, but with a barrier 40 kJ/mol (46%) too high. That of Ge in H₂O₂ is 57 (83%) too high, which wrongly makes it slower than Si there, though it really etches far faster. In our own tests, three new searches in place of the one, with an earlier and less thorough way of following them up, moved 102 barriers by 4 kJ/mol (6%) on average, 13 of them by over 10, and by at most 26. Converging and vibrating the structures again in a triple-zeta basis on every atom moved 21 smaller cases' barriers by 1.2 kJ/mol (1.4%) on average, and by at most 4. The forces leave out the grid's response. Adding it, on a finer grid, moved 34 structures' free energies by 0.3 kJ/mol on average (0.4% of a typical barrier), and by at most 3.", "separate_reactants": {"about": "The zero of every level is the cluster alone at 1 mol/L, and the etchant together with its waters at 1 mol/L, each in the continuum.", "cluster": {"centre": "Ge3", "centre's_charge": 0.85, "centre's_neighbours": [{"atoms": "Ge3–Si5", "group": "SiH₃, which leaves", "length_ang": 2.408, "bond_order": 0.93, "charge": 0.42}, {"atoms": "Ge3–O2", "group": "O(Si)", "length_ang": 1.819, "bond_order": 0.71, "charge": -0.98, "hydrogen_bonds_accepted": 0, "angle_from_the_leaving_atom": 110}, {"atoms": "Ge3–Si4", "group": "SiH₃", "length_ang": 2.4, "bond_order": 0.94, "charge": 0.45, "angle_from_the_leaving_atom": 126}, {"atoms": "Ge3–O6", "group": "O(Si)", "length_ang": 1.822, "bond_order": 0.7, "charge": -0.98, "hydrogen_bonds_accepted": 0, "angle_from_the_leaving_atom": 106}], "highest_filled_eV": -9.34, "lowest_empty_eV": 0.742}, "etchant_with_its_waters": {"molecules": "F⁻ + 3 H₂O", "highest_filled_eV": -11.043, "imaginary_modes_counted_as_real_per_cm": ["44i"]}}, "mechanism": "associative: the centre takes a new group, and the bond breaks afterwards", "lowest_path_found": [{"point": "the reactants' complex", "molecules": "GeSi₄H₁₂O₂ + F⁻ + 3 H₂O", "free_energy_at_25_C_kJ_per_mol": {"ωB97M-V": 8.5, "PBE0-D3(BJ)": 18.9, "r²SCAN-D4": 8.9, "LC-ωPBE-D3(BJ)": 16.7, "ωB97M-V in C-PCM": 15.4}, "energy_without_thermal_terms_by_ωB97M-V_kJ_per_mol": -56.7, "centre": "Ge3", "centre's_charge": 0.85, "centre's_neighbours": [{"atoms": "Ge3–Si7", "group": "SiH₃, which leaves", "length_ang": 2.393, "bond_order": 0.93, "charge": 0.42}, {"atoms": "Ge3–O2", "group": "O(Si)", "length_ang": 1.824, "bond_order": 0.69, "charge": -0.97, "hydrogen_bonds_accepted": 0, "angle_from_the_leaving_atom": 109}, {"atoms": "Ge3–Si4", "group": "SiH₃", "length_ang": 2.389, "bond_order": 0.94, "charge": 0.44, "angle_from_the_leaving_atom": 129}, {"atoms": "Ge3–O5", "group": "O(Si)", "length_ang": 1.859, "bond_order": 0.64, "charge": -1.0, "hydrogen_bonds_accepted": 0, "angle_from_the_leaving_atom": 104}]}, {"point": "held point 1", "what": "No lower saddle was found for this part, in which Ge3–F8 forms. In its place this is the structure relaxed with Ge3–F8 held apart, from which DFT falls to the bonded side when it's let go.", "force_left_on_that_bond_eV_per_ang": 0.04, "free_energy_at_25_C_kJ_per_mol": {"ωB97M-V": 43.7, "PBE0-D3(BJ)": 51.6, "r²SCAN-D4": 41.9, "LC-ωPBE-D3(BJ)": 50.9, "ωB97M-V in C-PCM": 38.0}, "energy_without_thermal_terms_by_ωB97M-V_kJ_per_mol": -30.7, "centre": "Ge3", "centre's_charge": 0.84, "centre's_neighbours": [{"atoms": "Ge3–Si7", "group": "SiH₃, which leaves", "length_ang": 2.399, "bond_order": 0.93, "charge": 0.42}, {"atoms": "Ge3–O2", "group": "O(Si)", "length_ang": 1.841, "bond_order": 0.67, "charge": -0.99, "hydrogen_bonds_accepted": 0, "angle_from_the_leaving_atom": 102}, {"atoms": "Ge3–Si4", "group": "SiH₃", "length_ang": 2.394, "bond_order": 0.94, "charge": 0.45, "angle_from_the_leaving_atom": 128}, {"atoms": "Ge3–O5", "group": "O(Si)", "length_ang": 1.821, "bond_order": 0.7, "charge": -0.97, "hydrogen_bonds_accepted": 0, "angle_from_the_leaving_atom": 111}, {"atoms": "Ge3–F8", "group": "F", "length_ang": 3.369, "bond_order": 0, "charge": -0.74, "hydrogen_bonds_accepted": 2, "angle_from_the_leaving_atom": 66}]}, {"point": "intermediate 1", "what": "an adduct", "molecules": "GeSi₄H₁₂O₂F⁻ + 3 H₂O", "free_energy_at_25_C_kJ_per_mol": {"ωB97M-V": 16.2, "PBE0-D3(BJ)": 25.4, "r²SCAN-D4": 14.1, "LC-ωPBE-D3(BJ)": 26.5, "ωB97M-V in C-PCM": 15.0}, "energy_without_thermal_terms_by_ωB97M-V_kJ_per_mol": -57.4, "centre": "Ge3", "centre's_charge": 0.86, "centre's_neighbours": [{"atoms": "Ge3–Si7", "group": "SiH₃, which leaves", "length_ang": 2.392, "bond_order": 0.93, "charge": 0.42}, {"atoms": "Ge3–O2", "group": "O(Si)", "length_ang": 1.826, "bond_order": 0.69, "charge": -0.97, "hydrogen_bonds_accepted": 0, "angle_from_the_leaving_atom": 111}, {"atoms": "Ge3–Si4", "group": "SiH₃", "length_ang": 2.387, "bond_order": 0.94, "charge": 0.44, "angle_from_the_leaving_atom": 128}, {"atoms": "Ge3–O5", "group": "O(Si)", "length_ang": 1.875, "bond_order": 0.61, "charge": -1.01, "hydrogen_bonds_accepted": 0, "angle_from_the_leaving_atom": 103}, {"atoms": "Ge3–F8", "group": "F", "length_ang": 2.356, "bond_order": 0.16, "charge": -0.66, "hydrogen_bonds_accepted": 2, "angle_from_the_leaving_atom": 79}]}, {"point": "saddle 1", "what": "Between the two ends of its descents, Ge3–O10 forms and Ge3–Si7 breaks.", "unstable_mode_per_cm": "73i", "that_mode_mostly_changes": ["Ge3–Si7"], "free_energy_at_25_C_kJ_per_mol": {"ωB97M-V": 130.3, "PBE0-D3(BJ)": 141.0, "r²SCAN-D4": 132.1, "LC-ωPBE-D3(BJ)": 152.0, "ωB97M-V in C-PCM": 127.8}, "energy_without_thermal_terms_by_ωB97M-V_kJ_per_mol": 65.3, "centre": "Ge3", "centre's_charge": 1.27, "centre's_neighbours": [{"atoms": "Ge3–Si7", "group": "SiH₃, which leaves", "length_ang": 3.324, "bond_order": 0.2, "charge": -0.24}, {"atoms": "Ge3–O2", "group": "O(Si)", "length_ang": 1.822, "bond_order": 0.67, "charge": -0.99, "hydrogen_bonds_accepted": 0, "angle_from_the_leaving_atom": 175}, {"atoms": "Ge3–Si4", "group": "SiH₃", "length_ang": 2.373, "bond_order": 0.91, "charge": 0.47, "angle_from_the_leaving_atom": 75}, {"atoms": "Ge3–O5", "group": "O(Si)", "length_ang": 1.786, "bond_order": 0.73, "charge": -0.96, "hydrogen_bonds_accepted": 0, "angle_from_the_leaving_atom": 85}, {"atoms": "Ge3–F8", "group": "F", "length_ang": 1.82, "bond_order": 0.54, "charge": -0.58, "hydrogen_bonds_accepted": 1, "angle_from_the_leaving_atom": 79}, {"atoms": "Ge3–O10", "group": "OH₂", "length_ang": 2.998, "bond_order": 0.05, "charge": -0.81, "hydrogen_bonds_accepted": 0, "angle_from_the_leaving_atom": 103}]}, {"point": "intermediate 2", "what": "an intermediate with the bond broken and a new group on the centre", "molecules": "GeSi₃H₁₁O₃F + SiH₃⁻ + 2 H₂O", "free_energy_at_25_C_kJ_per_mol": {"ωB97M-V": 125.4, "PBE0-D3(BJ)": 134.7, "r²SCAN-D4": 119.1, "LC-ωPBE-D3(BJ)": 147.4, "ωB97M-V in C-PCM": 116.6}, "energy_without_thermal_terms_by_ωB97M-V_kJ_per_mol": 56.3, "centre": "Ge3", "centre's_charge": 1.31, "centre's_neighbours": [{"atoms": "Ge3–Si7", "group": "SiH₃, which leaves", "length_ang": 4.239, "bond_order": 0, "charge": -0.26}, {"atoms": "Ge3–O2", "group": "O(Si)", "length_ang": 1.799, "bond_order": 0.72, "charge": -0.97, "hydrogen_bonds_accepted": 0, "angle_from_the_leaving_atom": 76}, {"atoms": "Ge3–Si4", "group": "SiH₃", "length_ang": 2.39, "bond_order": 0.91, "charge": 0.43, "angle_from_the_leaving_atom": 65}, {"atoms": "Ge3–O5", "group": "O(Si)", "length_ang": 1.818, "bond_order": 0.68, "charge": -0.96, "hydrogen_bonds_accepted": 1, "angle_from_the_leaving_atom": 135}, {"atoms": "Ge3–F8", "group": "F", "length_ang": 1.905, "bond_order": 0.44, "charge": -0.64, "hydrogen_bonds_accepted": 0, "angle_from_the_leaving_atom": 135}, {"atoms": "Ge3–O11", "group": "OH₂", "length_ang": 2.072, "bond_order": 0.38, "charge": -0.72, "hydrogen_bonds_accepted": 0, "angle_from_the_leaving_atom": 48}], "imaginary_modes_counted_as_real_per_cm": ["15i"]}, {"point": "saddle 2", "what": "Between the two ends of its descents, H28 moves from O11 to Si7.", "unstable_mode_per_cm": "718i", "that_mode_mostly_changes": ["Si7–H28", "O11–H28"], "free_energy_at_25_C_kJ_per_mol": {"ωB97M-V": 122.3, "PBE0-D3(BJ)": 129.4, "r²SCAN-D4": 109.5, "LC-ωPBE-D3(BJ)": 141.0, "ωB97M-V in C-PCM": 113.5}, "energy_without_thermal_terms_by_ωB97M-V_kJ_per_mol": 62.0, "note": "By ωB97M-V, with the thermal terms, it lies under a neighbouring minimum, and so is no barrier from that side.", "centre": "Ge3", "centre's_charge": 1.32, "centre's_neighbours": [{"atoms": "Ge3–Si7", "group": "SiH₃, which leaves", "length_ang": 4.217, "bond_order": 0, "charge": -0.12}, {"atoms": "Ge3–O2", "group": "O(Si)", "length_ang": 1.805, "bond_order": 0.71, "charge": -0.97, "hydrogen_bonds_accepted": 0, "angle_from_the_leaving_atom": 80}, {"atoms": "Ge3–Si4", "group": "SiH₃", "length_ang": 2.387, "bond_order": 0.91, "charge": 0.43, "angle_from_the_leaving_atom": 68}, {"atoms": "Ge3–O5", "group": "O(Si)", "length_ang": 1.823, "bond_order": 0.67, "charge": -0.96, "hydrogen_bonds_accepted": 1, "angle_from_the_leaving_atom": 133}, {"atoms": "Ge3–F8", "group": "F", "length_ang": 1.935, "bond_order": 0.41, "charge": -0.65, "hydrogen_bonds_accepted": 0, "angle_from_the_leaving_atom": 139}, {"atoms": "Ge3–O11", "group": "OH₂", "length_ang": 1.996, "bond_order": 0.45, "charge": -0.76, "hydrogen_bonds_accepted": 0, "angle_from_the_leaving_atom": 44}], "other_changing_bonds": [{"atoms": "Si7–H28", "length_ang": 1.955, "bond_order": 0.43}, {"atoms": "O11–H28", "length_ang": 1.148, "bond_order": 0.48}]}, {"point": "the products' complex", "molecules": "GeSi₃H₁₀O₃F⁻ + SiH₄ + 2 H₂O", "free_energy_at_25_C_kJ_per_mol": {"ωB97M-V": -17.7, "PBE0-D3(BJ)": 9.7, "r²SCAN-D4": -13.3, "LC-ωPBE-D3(BJ)": -1.6, "ωB97M-V in C-PCM": -17.4}, "energy_without_thermal_terms_by_ωB97M-V_kJ_per_mol": -83.4, "centre": "Ge3", "centre's_charge": 1.31, "centre's_neighbours": [{"atoms": "Ge3–Si7", "group": "SiH₄, which leaves", "length_ang": 4.089, "bond_order": 0, "charge": 0.57}, {"atoms": "Ge3–O2", "group": "O(Si)", "length_ang": 1.855, "bond_order": 0.61, "charge": -1.01, "hydrogen_bonds_accepted": 0}, {"atoms": "Ge3–Si4", "group": "SiH₃", "length_ang": 2.378, "bond_order": 0.91, "charge": 0.43}, {"atoms": "Ge3–O5", "group": "O(Si)", "length_ang": 1.808, "bond_order": 0.68, "charge": -0.96, "hydrogen_bonds_accepted": 0}, {"atoms": "Ge3–F8", "group": "F", "length_ang": 2.217, "bond_order": 0.22, "charge": -0.64, "hydrogen_bonds_accepted": 2}, {"atoms": "Ge3–O9", "group": "OH", "length_ang": 1.805, "bond_order": 0.75, "charge": -0.89, "hydrogen_bonds_accepted": 0}]}], "barrier": {"at_25_C_kJ_per_mol": {"ωB97M-V": 130.3, "PBE0-D3(BJ)": 141.0, "r²SCAN-D4": 132.1, "LC-ωPBE-D3(BJ)": 152.0, "ωB97M-V in C-PCM": 127.8}, "range_over_the_methods_kJ_per_mol": 24.2, "that_range_as_percent_of_ωB97M-V's_barrier": 19, "by_ωB97M-V_it_runs": "from the separate reactants to saddle 1", "its_parts_by_ωB97M-V_kJ_per_mol": {"energy_in_a_vacuum": -11.0, "the_continuum": 76.4, "zero_point_energy": 5.4, "thermal_enthalpy": -0.4, "minus_T_times_entropy": 59.9}, "the_same_rise_by_the_structures'_B3LYP-D4_kJ_per_mol": 164.3}, "rates": [{"celsius": 25, "barrier_by_ωB97M-V_kJ_per_mol": 130.3, "log10_of_the_rate_per_second_with_1_mol_per_L_of_etchant": {"ωB97M-V": -10.0, "PBE0-D3(BJ)": -11.9, "r²SCAN-D4": -10.4, "LC-ωPBE-D3(BJ)": -13.8, "ωB97M-V in C-PCM": -9.6}, "log10_of_the_dilute_rate_constant_from_the_separate_reactants_by_ωB97M-V_L_per_mol_s": -10.0}, {"celsius": 80, "barrier_by_ωB97M-V_kJ_per_mol": 140.6, "log10_of_the_rate_per_second_with_1_mol_per_L_of_etchant": {"ωB97M-V": -7.9, "PBE0-D3(BJ)": -9.5, "r²SCAN-D4": -8.2, "LC-ωPBE-D3(BJ)": -11.2, "ωB97M-V in C-PCM": -7.6}}], "another_path": {"mechanism": "associative: the centre takes a new group, and the bond breaks afterwards", "points": ["the reactants' complex", "held point 1", "intermediate 1", {"point": "held point 2", "what": "No lower saddle was found for this part, in which Ge3–Si7 breaks. In its place this is the structure relaxed with Ge3–Si7 held apart, from which DFT falls to the bonded side when it's let go.", "force_left_on_that_bond_eV_per_ang": 0.09, "free_energy_at_25_C_kJ_per_mol": {"ωB97M-V": 133.7, "PBE0-D3(BJ)": 141.4, "r²SCAN-D4": 135.6, "LC-ωPBE-D3(BJ)": 154.1, "ωB97M-V in C-PCM": 129.5}, "energy_without_thermal_terms_by_ωB97M-V_kJ_per_mol": 64.4, "centre": "Ge3", "centre's_charge": 1.34, "centre's_neighbours": [{"atoms": "Ge3–Si7", "group": "SiH₃, which leaves", "length_ang": 3.907, "bond_order": 0.03, "charge": -0.3}, {"atoms": "Ge3–O2", "group": "O(Si)", "length_ang": 1.793, "bond_order": 0.73, "charge": -0.96, "hydrogen_bonds_accepted": 1, "angle_from_the_leaving_atom": 171}, {"atoms": "Ge3–Si4", "group": "SiH₃", "length_ang": 2.394, "bond_order": 0.9, "charge": 0.46, "angle_from_the_leaving_atom": 65}, {"atoms": "Ge3–O5", "group": "O(Si)", "length_ang": 1.784, "bond_order": 0.73, "charge": -0.96, "hydrogen_bonds_accepted": 1, "angle_from_the_leaving_atom": 76}, {"atoms": "Ge3–F8", "group": "F", "length_ang": 1.79, "bond_order": 0.61, "charge": -0.58, "hydrogen_bonds_accepted": 0, "angle_from_the_leaving_atom": 86}]}, {"point": "intermediate 3", "what": "an intermediate with the bond broken and a new group on the centre", "molecules": "GeSi₃H₉O₂F + SiH₃⁻ + 3 H₂O", "free_energy_at_25_C_kJ_per_mol": {"ωB97M-V": 127.5, "PBE0-D3(BJ)": 135.5, "r²SCAN-D4": 132.2, "LC-ωPBE-D3(BJ)": 146.9, "ωB97M-V in C-PCM": 122.6}, "energy_without_thermal_terms_by_ωB97M-V_kJ_per_mol": 61.7, "centre": "Ge3", "centre's_charge": 1.35, "centre's_neighbours": [{"atoms": "Ge3–Si7", "group": "SiH₃, which leaves", "length_ang": 3.946, "bond_order": 0, "charge": -0.27}, {"atoms": "Ge3–O2", "group": "O(Si)", "length_ang": 1.78, "bond_order": 0.75, "charge": -0.97, "hydrogen_bonds_accepted": 0, "angle_from_the_leaving_atom": 91}, {"atoms": "Ge3–Si4", "group": "SiH₃", "length_ang": 2.393, "bond_order": 0.9, "charge": 0.46, "angle_from_the_leaving_atom": 70}, {"atoms": "Ge3–O5", "group": "O(Si)", "length_ang": 1.79, "bond_order": 0.72, "charge": -0.95, "hydrogen_bonds_accepted": 1, "angle_from_the_leaving_atom": 71}, {"atoms": "Ge3–F8", "group": "F", "length_ang": 1.791, "bond_order": 0.6, "charge": -0.59, "hydrogen_bonds_accepted": 0, "angle_from_the_leaving_atom": 167}]}, {"point": "saddle 3", "what": "Between the two ends of its descents, Ge3–O11 forms and H28 moves from O11 to Si7.", "unstable_mode_per_cm": "648i", "that_mode_mostly_changes": ["Si7–H28", "O11–H28"], "free_energy_at_25_C_kJ_per_mol": {"ωB97M-V": 131.6, "PBE0-D3(BJ)": 137.9, "r²SCAN-D4": 123.0, "LC-ωPBE-D3(BJ)": 148.7, "ωB97M-V in C-PCM": 125.2}, "energy_without_thermal_terms_by_ωB97M-V_kJ_per_mol": 74.9, "centre": "Ge3", "centre's_charge": 1.32, "centre's_neighbours": [{"atoms": "Ge3–Si7", "group": "SiH₃, which leaves", "length_ang": 4.42, "bond_order": 0, "charge": -0.12}, {"atoms": "Ge3–O2", "group": "O(Si)", "length_ang": 1.791, "bond_order": 0.72, "charge": -0.96, "hydrogen_bonds_accepted": 0, "angle_from_the_leaving_atom": 79}, {"atoms": "Ge3–Si4", "group": "SiH₃", "length_ang": 2.389, "bond_order": 0.91, "charge": 0.45, "angle_from_the_leaving_atom": 66}, {"atoms": "Ge3–O5", "group": "O(Si)", "length_ang": 1.805, "bond_order": 0.7, "charge": -0.96, "hydrogen_bonds_accepted": 1, "angle_from_the_leaving_atom": 127}, {"atoms": "Ge3–F8", "group": "F", "length_ang": 1.865, "bond_order": 0.49, "charge": -0.65, "hydrogen_bonds_accepted": 0, "angle_from_the_leaving_atom": 140}, {"atoms": "Ge3–O11", "group": "OH₂", "length_ang": 2.2, "bond_order": 0.3, "charge": -0.73, "hydrogen_bonds_accepted": 1, "angle_from_the_leaving_atom": 41}], "other_changing_bonds": [{"atoms": "Si7–H28", "length_ang": 1.95, "bond_order": 0.43}, {"atoms": "O11–H28", "length_ang": 1.149, "bond_order": 0.48}]}, "the products' complex"], "barrier_at_25_C_kJ_per_mol": {"ωB97M-V": 133.7, "PBE0-D3(BJ)": 141.4, "r²SCAN-D4": 135.6, "LC-ωPBE-D3(BJ)": 154.1, "ωB97M-V in C-PCM": 129.5}}, "net_reaction": {"about": "That bond's reaction with the neutral reagent, between separate molecules in the continuum with no explicit water, each at 1 mol/L but for water, which is pure. Against eight measured equilibria, ωB97M-V's net reactions are 28 kJ/mol (109%) too favourable for the four in which HF replaces a borate's OH, and 6 (47%) off on average for the rest. Against the NBS tables (Wagman et al., J. Phys. Chem. Ref. Data 11, Suppl. 2, 1982), ωB97M-V in SMD hydrates a lone HF 14 kJ/mol (43%) too weakly, and a water 4 kJ/mol (16%) too strongly, which by itself makes the side with HF too high.", "smiles": "F + [SiH3][O][Ge]([SiH3])([SiH3])[O][SiH3] >> [F][Ge]([SiH3])([O][SiH3])[O][SiH3] + [SiH4]", "free_energy_at_25_C_kJ_per_mol": {"ωB97M-V": -68.5, "PBE0-D3(BJ)": -49.6, "r²SCAN-D4": -66.5, "LC-ωPBE-D3(BJ)": -57.7, "CCSD(T)": -59.7, "ωB97M-V in C-PCM": -69.5}, "energy_without_thermal_terms_by_ωB97M-V_kJ_per_mol": -58.6}, "other_saddles_or_held_points": {"about": "These are the structures' own B3LYP-D4 energies, with no thermal terms, above the reactants' complex. None is on the paths above.", "list": [{"between": ["intermediate 3", "intermediate 2"], "is_a_saddle": true, "energy_kJ_per_mol": 137.4, "changing_bonds_ang": ["Ge–O 2.91"]}, {"between": ["intermediate 2", "a side reaction's product"], "is_a_saddle": true, "energy_kJ_per_mol": 148.9, "changing_bonds_ang": ["Ge–O 3.35"]}]}, "starts_in_the_search": 7542, "doubts": ["Some of these results are doubtful; see the notes after them."], "series": ["Ge–SiH₃, with SiH₃ or OSiH₃ on the centre, in which what changes is the number of OSiH₃ groups on the centre", "Ge(OSiH₃)₂(SiH₃)–SiH₃ with each etchant"], "structures_ang": {"the separate cluster": ["Si -0.005 -1.655 -2.049", "O -0.300 -0.248 -1.256", "Ge 0.333 0.657 0.190", "Si 0.072 2.978 -0.361", "Si 2.351 -0.391 0.980", "O -0.933 0.296 1.449", "Si -2.214 -0.737 1.462", "H -1.198 -2.535 -1.968", "H 0.291 -1.371 -3.475", "H 1.157 -2.356 -1.442", "H 1.013 3.329 -1.453", "H 0.357 3.797 0.842", "H -1.330 3.180 -0.801", "H 2.025 -1.772 1.409", "H 2.853 0.398 2.132", "H 3.362 -0.408 -0.105", "H -2.766 -0.748 2.838", "H -3.272 -0.299 0.516", "H -1.796 -2.114 1.091"], "the reactants' complex": ["Si -1.605 0.504 1.937", "O -1.593 0.744 0.317", "Ge -0.496 0.295 -1.069", "Si -0.729 -2.022 -1.600", "O -1.505 1.119 -2.395", "Si -2.324 2.536 -2.377", "Si 1.503 1.605 -0.959", "F 0.847 -0.842 0.707", "O 0.389 -3.037 2.116", "O 3.083 -2.026 -0.138", "O 2.364 0.144 2.650", "H -1.689 -0.931 2.303", "H -2.827 1.178 2.452", "H -0.432 1.112 2.614", "H 0.595 -2.642 -1.840", "H -1.560 -2.175 -2.823", "H -1.410 -2.699 -0.470", "H -1.593 3.575 -1.601", "H -3.678 2.387 -1.781", "H -2.482 3.011 -3.776", "H 1.608 2.222 0.386", "H 1.452 2.687 -1.978", "H 2.694 0.762 -1.221", "H 0.522 -2.209 1.590", "H -0.506 -2.947 2.475", "H 2.251 -1.573 0.141", "H 3.526 -1.383 -0.711", "H 1.823 0.798 3.116", "H 1.773 -0.193 1.932"], "held point 1": ["Si 1.551 -1.779 -3.534", "O 1.087 -0.357 -2.860", "Ge 0.190 0.005 -1.294", "Si -1.461 1.578 -2.024", "O -0.596 -1.619 -1.044", "Si -0.843 -2.595 0.252", "Si 1.992 0.348 0.252", "F -0.264 2.628 0.770", "O 0.587 2.824 3.229", "O -1.292 0.404 1.296", "O -0.456 0.196 3.877", "H 0.399 -2.514 -4.119", "H 2.212 -2.668 -2.541", "H 2.517 -1.475 -4.620", "H -0.812 2.879 -2.311", "H -2.015 1.033 -3.294", "H -2.564 1.738 -1.051", "H 0.192 -2.382 1.296", "H -2.187 -2.395 0.846", "H -0.753 -4.000 -0.225", "H 2.967 -0.744 -0.014", "H 1.588 0.299 1.671", "H 2.637 1.644 -0.070", "H 0.285 1.965 3.587", "H 0.290 2.791 2.276", "H -2.245 0.427 1.129", "H -0.947 1.338 1.091", "H -1.223 0.224 4.468", "H -0.837 0.205 2.961"], "intermediate 1": ["Si -1.419 0.960 1.432", "O 0.093 1.391 0.965", "Ge 1.291 0.675 -0.213", "Si 0.787 1.253 -2.474", "O 2.649 1.906 0.180", "Si 3.082 2.559 1.615", "Si 2.184 -1.383 0.618", "F -0.491 -0.795 -0.671", "O -2.609 -0.538 -2.176", "O -1.304 -2.998 0.471", "O -3.812 -2.648 -0.756", "H -2.424 1.086 0.348", "H -1.798 1.920 2.505", "H -1.484 -0.404 2.012", "H -0.571 1.851 -2.516", "H 1.763 2.248 -2.990", "H 0.828 0.049 -3.339", "H 4.493 3.017 1.527", "H 2.241 3.731 1.977", "H 2.979 1.566 2.721", "H 3.583 -1.192 1.084", "H 2.173 -2.416 -0.447", "H 1.360 -1.843 1.763", "H -2.998 0.322 -1.957", "H -1.789 -0.591 -1.613", "H -1.331 -2.818 1.422", "H -0.959 -2.155 0.067", "H -3.520 -1.887 -1.306", "H -2.999 -2.868 -0.250"], "saddle 1": ["Si 1.556 -0.787 -3.382", "O 0.282 -0.093 -2.610", "Ge -0.016 0.254 -0.846", "Si -2.370 0.409 -0.593", "O 1.295 -0.770 -0.195", "Si 2.342 -0.713 1.075", "Si -0.474 1.151 2.322", "F 0.757 1.901 -0.845", "O -1.080 -2.265 1.860", "O -1.066 -2.555 -0.905", "O -0.430 4.269 0.003", "H 2.845 -0.150 -3.005", "H 1.346 -0.608 -4.841", "H 1.649 -2.241 -3.093", "H -2.630 1.815 -0.212", "H -3.010 0.112 -1.904", "H -2.835 -0.529 0.442", "H 2.595 0.673 1.536", "H 1.861 -1.530 2.214", "H 3.617 -1.298 0.584", "H 0.194 2.512 2.240", "H 0.101 0.706 3.659", "H -1.842 1.604 2.810", "H -0.339 -2.705 2.304", "H -0.844 -1.310 1.880", "H -1.946 -2.848 -1.182", "H -1.094 -2.565 0.080", "H -0.025 3.456 -0.357", "H -0.438 4.106 0.960"], "intermediate 2": ["Si -1.704 -1.982 -1.220", "O -1.019 -0.585 -0.678", "Ge -0.034 -0.278 0.796", "Si -0.744 0.884 2.760", "O 1.653 -0.905 0.543", "Si 2.426 -2.096 1.400", "Si -1.973 3.429 0.108", "F -0.552 -1.962 1.522", "O 2.202 -1.257 -2.175", "O 1.176 1.200 -2.724", "O 0.600 1.472 -0.113", "H -0.716 -3.087 -1.302", "H -2.847 -2.413 -0.376", "H -2.209 -1.695 -2.586", "H -2.206 1.090 2.649", "H -0.441 0.012 3.920", "H -0.030 2.174 2.884", "H 2.179 -1.952 2.854", "H 2.013 -3.448 0.955", "H 3.875 -1.930 1.129", "H -2.240 4.455 -0.990", "H -2.228 4.344 1.301", "H -3.340 2.753 0.081", "H 1.991 -1.152 -1.220", "H 1.668 -2.011 -2.468", "H 0.803 1.380 -1.090", "H 1.528 0.276 -2.675", "H -0.181 2.155 -0.060", "H 0.349 1.131 -3.226"], "saddle 2": ["Si -1.657 -2.052 -1.218", "O -1.038 -0.613 -0.708", "Ge -0.057 -0.247 0.762", "Si -0.852 0.754 2.778", "O 1.640 -0.874 0.547", "Si 2.368 -2.105 1.386", "Si -1.821 3.520 0.068", "F -0.547 -1.973 1.486", "O 2.248 -1.163 -2.161", "O 1.128 1.257 -2.730", "O 0.504 1.473 -0.082", "H -0.622 -3.114 -1.281", "H -2.786 -2.519 -0.376", "H -2.169 -1.817 -2.593", "H -2.329 0.630 2.773", "H -0.287 -0.014 3.914", "H -0.454 2.177 2.872", "H 2.104 -1.999 2.841", "H 1.949 -3.439 0.895", "H 3.825 -1.956 1.148", "H -2.433 4.038 -1.222", "H -1.603 4.837 0.790", "H -3.083 3.058 0.773", "H 2.025 -1.071 -1.207", "H 1.740 -1.931 -2.462", "H 0.726 1.398 -1.052", "H 1.518 0.349 -2.671", "H -0.341 2.248 -0.040", "H 0.305 1.147 -3.230"], "the products' complex": ["Si 1.661 1.977 2.477", "O 0.815 0.579 2.432", "Ge 0.413 -0.531 1.001", "Si -1.799 -1.233 1.524", "O 0.790 0.716 -0.252", "Si 1.282 0.595 -1.814", "Si -1.946 2.503 -0.394", "F -0.055 -1.790 -0.762", "O 1.843 -1.603 1.252", "O 1.803 -3.595 -0.863", "O -2.095 -1.615 -2.437", "H 0.916 3.112 1.873", "H 1.917 2.311 3.904", "H 2.976 1.871 1.788", "H -1.803 -2.712 1.620", "H -2.223 -0.652 2.822", "H -2.723 -0.789 0.458", "H 0.159 0.389 -2.759", "H 1.923 1.894 -2.151", "H 2.288 -0.479 -2.009", "H -0.801 3.345 -0.812", "H -1.746 2.014 0.990", "H -3.186 3.322 -0.434", "H -1.330 -1.666 -1.811", "H 1.903 -2.324 0.592", "H 1.046 -2.967 -0.991", "H -2.103 1.359 -1.322", "H -2.380 -0.691 -2.387", "H 2.454 -3.340 -1.534"], "held point 2": ["Si 1.216 0.786 -3.656", "O 0.041 0.740 -2.489", "Ge -0.009 1.013 -0.718", "Si -2.264 1.064 0.086", "O 1.234 -0.126 -0.134", "Si 2.412 -0.169 1.030", "Si -0.395 1.088 3.169", "F 0.825 2.587 -0.544", "O -1.050 -2.061 2.110", "O -0.199 -2.598 -0.460", "O -1.815 -1.563 -2.486", "H 1.249 2.129 -4.284", "H 0.872 -0.232 -4.676", "H 2.546 0.487 -3.070", "H -2.615 -0.265 0.612", "H -2.378 2.163 1.063", "H -3.056 1.376 -1.131", "H 2.488 1.108 1.773", "H 2.152 -1.292 1.958", "H 3.704 -0.407 0.337", "H 0.042 2.474 2.710", "H 0.601 0.941 4.317", "H -1.596 1.533 4.001", "H -0.502 -2.562 2.734", "H -0.826 -1.105 2.301", "H -0.563 -2.463 0.449", "H 0.474 -1.895 -0.521", "H -1.291 -0.780 -2.729", "H -1.295 -1.968 -1.753"], "intermediate 3": ["Si -1.058 -3.162 -1.720", "O -1.518 -2.295 -0.392", "Ge -0.825 -1.157 0.788", "Si 1.475 -1.403 1.401", "O -1.463 0.442 0.297", "Si -2.292 0.974 -1.040", "Si 1.515 0.375 -1.996", "F -1.886 -1.485 2.193", "O -0.273 2.498 1.783", "O 0.654 0.988 3.866", "O 1.531 3.196 -0.184", "H 0.349 -3.613 -1.599", "H -1.950 -4.345 -1.794", "H -1.216 -2.352 -2.950", "H 2.138 -0.105 1.175", "H 1.996 -2.470 0.521", "H 1.514 -1.821 2.819", "H -3.728 0.624 -0.913", "H -2.140 2.445 -1.079", "H -1.752 0.368 -2.277", "H 0.747 -0.741 -1.271", "H 2.834 -0.397 -2.075", "H 1.018 0.012 -3.394", "H 0.397 2.790 1.119", "H -0.768 1.797 1.311", "H 1.181 3.920 -0.727", "H 1.621 0.961 3.825", "H 1.514 2.396 -0.794", "H 0.385 1.562 3.106"], "saddle 3": ["Si -0.389 -1.346 -2.840", "O -1.002 -1.524 -1.328", "Ge -0.681 -1.088 0.379", "Si 1.308 -1.448 1.652", "O -2.071 -0.085 0.946", "Si -3.372 0.532 0.140", "Si 3.002 0.373 -1.579", "F -1.458 -2.673 0.981", "O -1.170 1.061 3.379", "O 0.665 2.508 1.821", "O 0.203 0.802 -0.320", "H -0.408 0.071 -3.277", "H 1.002 -1.855 -2.924", "H -1.252 -2.140 -3.749", "H 2.091 -0.204 1.786", "H 2.075 -2.481 0.918", "H 0.890 -1.964 2.977", "H -2.931 1.364 -1.009", "H -4.250 -0.552 -0.367", "H -4.123 1.371 1.102", "H 3.159 0.588 -3.072", "H 3.613 -1.009 -1.455", "H 4.164 1.210 -1.076", "H -0.486 1.613 2.939", "H -1.610 0.624 2.623", "H -0.321 1.310 -0.963", "H 1.586 2.353 2.082", "H 1.237 0.667 -0.804", "H 0.530 1.923 1.037"]}, "notes_on_the_results": {"doubts": ["The structures' own method gives a barrier 34 kJ/mol higher, so ωB97M-V's own saddle may lie elsewhere."]}, "run_times": ["search by a learned potential (OrbMol-v2) plus a model of solvation (29 atoms): 963 s on 32 vCPUs (AMD EPYC).", "convergence of saddles, with the descents to their ends, by B3LYP-D4 in C-PCM water, in PySCF, 7 runs (29 atoms): 966 to 1,342 s each on 16 vCPUs (AMD EPYC, Intel Xeon).", "relaxation of the lowest candidates by B3LYP-D4 in C-PCM water, in PySCF, 6 runs (29 atoms): 82 to 1,244 s each on 16 vCPUs (AMD EPYC, Intel Xeon).", "vibrations by B3LYP-D4 in C-PCM water, in PySCF, 10 runs (29 atoms): 554 to 1,207 s each on 32 vCPUs (AMD EPYC, Intel Xeon).", "search by a learned potential (OrbMol-v2) plus a model of solvation, 3 runs (10 to 19 atoms): 170 to 229 s each on 16 vCPUs (AMD EPYC, Intel Xeon).", "relaxation of the lowest candidates by B3LYP-D4 in C-PCM water, in PySCF, 2 runs (16 to 19 atoms): 267 to 335 s each on 8 vCPUs (AMD EPYC, Intel Xeon).", "vibrations by B3LYP-D4 in C-PCM water, in PySCF, 2 runs (16 to 19 atoms): 241 to 333 s each on 16 vCPUs (AMD EPYC).", "relaxation of the lowest candidates by B3LYP-D4 in C-PCM water, in PySCF, 3 runs (2 to 10 atoms): 12 to 149 s each on 4 vCPUs (AMD EPYC, Intel Xeon).", "vibrations by B3LYP-D4 in C-PCM water, in PySCF, 3 runs (2 to 10 atoms): 7 to 75 s each on 4 vCPUs (AMD EPYC, Intel Xeon).", "search by a learned potential (OrbMol-v2) plus a model of solvation, 2 runs (2 to 5 atoms): 11 to 16 s each on 4 vCPUs (AMD EPYC).", "def2-TZVPD single points in PySCF, in four functionals in SMD water, and in ωB97M-V also in C-PCM and a vacuum, 10 runs (29 atoms): 612 to 1,005 s each on 8 vCPUs (AMD EPYC, Intel Xeon).", "def2-TZVPD single points in PySCF, in four functionals in SMD water, and in ωB97M-V also in C-PCM and a vacuum, 5 runs (2 to 19 atoms): 11 to 340 s each on 4 vCPUs (AMD EPYC, Intel Xeon)."]}